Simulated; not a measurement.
{"formula": "Ti2Bi", "space_group": "Cmcm", "property": "orbital make-up of the electronic states", "method": {"name": "r²SCAN, with Löwdin's projections of the states", "program": "our DFT code", "known_error": "In our tests on 61 crystals, our DFT code and VASP agreed within 0.05 eV on a centre and 1 point on a share nine times in ten, but another choice of orbitals often changes a share by 10 to 60% of itself, and typically moves a centre by 0.1 eV, or by 0.3 for an early metal's d and 0.7 for a metal's p."}, "notes": ["Our DFT code projects the states on free atoms' orbitals, made orthogonal by Löwdin's method, and our own script averages over energy, so counts and shares are approximate.", "A shell's centre is the mean energy of the middle 80% of its filled states, over all its element's atoms, and its marks are the means around their 10% and 90% points. Its count includes its share of the bonds, so a formally empty shell has one too.", "Energies are from the Fermi level, and states are counted down to −17 eV. A shell may have gaps between its marks, so its centre is a mean and needn't be a level. Weight in a distant band can pull a mark far out, and the centre too.", "Densities of states are of both spins, and are converged to about 5%, except beside narrow peaks and in dips. Those at the Fermi level are averaged over about 0.1 eV, so beside a steep edge they take in its tail.", "The rest of the states lies in shells that aren't named, such as most elements' outer s, or in no orbital, as between the atoms. Most metals' empty p shells aren't projected on, so their neighbours' counts and shares take in part of that weight.", "These states are calculated without spin–orbit coupling, which would split Bi 6p.", "The remaining notes are on the crystal's structure and ground state.", "r²SCAN can give a metal moments that are too large, or that the real one lacks, and can choose the wrong order."], "caution": "The crystal's structure or ground state is in some doubt; see the notes after the results.", "structure": {"cell": {"a": 3.725, "b": 13.799, "c": 4.584}, "sites": [["Ti", "4c", 0, 0.0748, 0.25], ["Ti", "4c", 0, 0.7382, 0.25], ["Bi", "4c", 0, 0.399, 0.25]], "relaxed_in": "r²SCAN", "starting_structure": "a calculated one from the Open Quantum Materials Database"}, "values": {"filled_shells": {"Ti 3d": {"electrons_per_atom": 3.0, "centre_eV": -1.43, "lower_mark_eV": -4.0, "upper_mark_eV": -0.3}, "Bi 6s": {"electrons_per_atom": 1.6, "centre_eV": -11.97, "lower_mark_eV": -12.8, "upper_mark_eV": -9.0}, "Bi 6p": {"electrons_per_atom": 3.7, "centre_eV": -3.82, "lower_mark_eV": -5.6, "upper_mark_eV": -1.8}}, "states_at_the_fermi_level_per_eV_per_atom": 0.78, "mean_states_per_eV_per_atom_in_ranges_from_the_fermi_level": {"−1.5 to 0 eV": 0.99, "−0.3 to 0 eV": 0.75, "0 to 0.3 eV": 0.78, "0 to 1.5 eV": 1.17}, "shares_at_the_fermi_level_percent": {"Ti 3d": 87, "Bi 6p": 4, "Bi 6s": 1, "the rest": 8}, "states_at_the_fermi_level_per_eV_per_atom_of_its_element": {"Ti 3d": 1.01, "Bi 6s": 0.027, "Bi 6p": 0.098}}, "ground_state": {"method": "r²SCAN", "program": "our DFT code", "energy_above_hull_meV_per_atom": 72, "magnetic_order": "antiferromagnetic"}, "notes_on_the_results": {"notes": ["Within 1.5 eV of the Fermi level the density of states, per eV and atom and averaged over about 0.1 eV, is highest (1.50) at +1.15 eV. Within 1.5 eV of the Fermi level it is lowest (0.56) at −0.45 eV.", "The remaining notes are on the crystal's structure and ground state.", "The crystal lies 72 meV per atom above another structure of this formula, one from the Materials Project in space group I4/mmm.", "In its magnetic order, a distortion strains the crystal by up to 1.0% and shifts atoms by up to 0.01 Å, which is averaged out in the structure that is given."]}, "run_times": {"this_property": ["Our DFT code, r²SCAN single point with density of states (12 atoms, 200 k-points, 1,260-point k-mesh for the density of states, spin-polarised): 2.9 min on 16 vCPUs (Intel Xeon)."]}}